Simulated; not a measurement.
{"film": "amorphous In–Ga–Zn oxide (In:Ga:Zn = 2:3:1)", "defect": "one added H", "method": "Plane-wave PAW DFT in VASP 6.6.1, with the potentials In_d, Ga_d_GW, Zn, O and H, at 450 eV, in a periodic amorphous cell of about 72 metal atoms, made self-consistent at the one k-point (¼, ¼, ¼). Each run begins with a rough one in PBEsol, which in a charged cell gives a BRMIX warning, as it starts from neutral atoms. Every run is a single point at a structure that r²SCAN relaxed in our DFT code, in a cell that a learned potential had quenched. A defect's structure is a minimum from a search about one site. It needn't be the lowest there, nor its charge the stable one. The cell has one defect for about 100 O, and a uniform background cancels any charge. Its O are matched to the perfect film's by the least movement, which also names any vacant site, and a distance from the defect is from the nearest of that site and its H. The O K edge is the absorption of X-rays by one O's 1s electron, in the dipole approximation, as the mean of three polarisations. The cell is made self-consistent, without spin, with a whole 1s electron or half of one taken from that O and from the cell, in the meta-GGA r²SCAN or LAK. With that density held, the empty levels are found at four special k-points. A line's energy is its level, plus the cost in total energy of the whole hole in the same functional, plus one constant for each method, which puts crystalline ZnO's highest peak at 537.6 eV, the median of seven published spectra, which span 1.1 eV. Lines are Gaussians, 1 eV wide at half height, and there are no vibrations or excitations of a second electron. Everything is for 528 to 548 eV. The edge is where the cross-section first reaches 0.25 Mb, the mean energy is weighted by it, and a peak is a maximum that stands out by 3% of the highest. An initial-state shift is the depth of r²SCAN's 1s level with no hole, less the mean in the perfect cell. For that, the levels of the half of the atoms that lie furthest from the defect are aligned with the perfect cell's. The O is the hydroxyl's, or at a vacancy the one within 4 Å whose level the vacancy changes most, up or down. It's compared with the O at the same site of the perfect film. A film's spectrum would be the mean over all its O. The initial-state shifts aren't corrected for the charged defect's periodic images or background. In, Ga and Zn count as bonded to O within 2.65, 2.35 and 2.5 Å, and to H within 2.45, 2.2 and 2.25, and H to O within 1.3.", "film's_making": "The film is modelled by 8 cubic, periodic and stoichiometric cells of 174 atoms, with no surface and no hydrogen of their own. A learned potential cooled each from a melt, at 10 K/ps from 1,900 to 700 K, at no pressure. r²SCAN relaxed the cells to zero pressure, though a cube keeps a shear stress of about 1 GPa, and aged them: it put a vacancy (neutral, and +2) or a proton at each O, or a hydride beside each metal atom, relaxed, undid that and relaxed again, and kept any form that was over 0.04 eV lower with no O–O or metal–metal bond. A wider search can still find lower ones. A sputtered or ALD film isn't made so, and its structure may differ.", "known_errors": "At three sites in r²SCAN with a whole hole, a 3×3×3 mesh in place of the four k-points changed the cross-section by 1% on average, and moved the edge and peaks by at most 0.1 eV, though a faint peak can come or go. No larger cell was tried, and no second code has repeated a spectrum.", "lab_check": "Six measured peaks of crystalline β-Ga₂O₃, In₂O₃ and Mg(OH)₂ were compared with our nearest ones. On the scale that we had fixed beforehand, from the highest peaks of ZnO and MgO, r²SCAN's with a whole hole were 1.0 eV off on average, or 30% of the peaks' spacing, which misses our bar of 15%. That matched different peaks of MgO, so after seeing the spectra we set the scale here on ZnO alone. On it the miss is 0.5 eV (15%) with a whole hole in either functional, which is no fresh test. Half a hole does as well on the oxides, but gives no separate first peak in the hydroxide. The heights weren't checked, and we found no measured spectrum of a film like these or of a defect.", "series": "O K edges: added H atoms in amorphous In–Ga–Zn oxide (In:Ga:Zn = 2:3:1)", "cell": {"name": "cell 4, site 97", "atoms_with_no_defect": "In24 Ga36 Zn12 O102", "side_Å": 13.04, "film's_density_g/cm³": 5.81}, "charge": "+1", "hydrogen_is": "a hydroxyl", "atoms_within_4_Å_of_the_defect_or_described_below,_by_their_numbers_in_this_cell,_xyz_in_Å": "H 174: 0.00 0.00 0.00; O 116: 0.11 -0.03 -0.98; O 121: 0.16 -0.32 1.86; O 166: -2.26 0.29 0.37; Ga 38: 0.34 1.74 -1.57; In 8: -1.75 -1.00 -1.46; Ga 35: 1.98 -0.38 1.56; O 131: -0.70 2.66 -0.38; Ga 43: -0.69 -1.99 1.90; O 97: -1.54 -2.43 0.14; Ga 57: -2.00 2.05 0.78; O 156: 2.70 -1.28 0.05; O 153: 2.31 1.42 1.54; O 143: 2.13 2.14 -1.52; O 113: 0.32 -2.81 -1.89; In 4: 2.22 -1.83 -1.87; O 80: 0.83 -3.10 1.31; Zn 61: -0.58 0.85 3.41; O 115: 2.07 -0.13 -3.08; O 82: -1.38 2.41 2.49; Ga 39: -3.54 -0.60 1.27; O 132: -0.18 2.01 -3.32; O 155: -2.52 -1.55 2.51; O 92: -3.31 0.49 -2.14; O 135: -1.26 -0.65 -3.72", "about_this_form": ["The film doesn't go back once this defect is undone, so its changes include a lasting rearrangement."], "O": "atom 116", "is": "a hydroxyl's O", "neighbours_(and_how_many_O_each_metal_has)": "Ga at 1.88 Å (4 O), In at 2.15 Å (6 O); H at 0.988 Å", "from_the_defect_Å": 0.99, "in_the_perfect_film": "Ga at 1.82 Å (4 O), In at 2.04 Å (6 O), In at 2.13 Å (5 O)", "moved_from_there_Å": 0.29, "initial-state_shift_in_r²SCAN_eV": 1.0, "of_which_the_change_from_the_perfect_film_eV": 1.14, "absorption_in_the_perfect_film": {"cross-section_in_Mb_at_every_0.5_eV_from_528_eV": {"r²SCAN, whole hole": "0.00 0.00 0.00 0.00 0.00 0.01 0.05 0.12 0.28 0.50 0.58 0.60 0.65 0.67 0.68 0.79 0.90 0.97 1.06 1.01 0.92 0.86 0.80 0.73 0.55 0.41 0.33 0.30 0.32 0.39 0.43 0.43 0.40 0.34 0.32 0.33 0.34 0.33 0.32 0.33 0.33", "r²SCAN, half a hole": "0.00 0.00 0.00 0.00 0.01 0.03 0.08 0.16 0.31 0.47 0.55 0.54 0.55 0.64 0.66 0.70 0.83 0.99 1.11 1.22 1.20 1.10 1.08 1.00 0.81 0.61 0.48 0.42 0.45 0.51 0.55 0.53 0.45 0.39 0.38 0.40 0.39 0.37 0.38 0.38 0.39", "LAK, whole hole": "0.00 0.00 0.00 0.00 0.00 0.01 0.05 0.12 0.29 0.48 0.54 0.59 0.65 0.67 0.71 0.83 0.90 0.96 1.04 0.97 0.88 0.81 0.75 0.68 0.53 0.39 0.32 0.30 0.33 0.39 0.43 0.42 0.38 0.33 0.31 0.32 0.34 0.33 0.32 0.33 0.33"}, "peaks_in_eV_(and_Mb)": {"r²SCAN, whole hole": "537.1 (1.07), 543.2 (0.43)", "r²SCAN, half a hole": "537.7 (1.23), 543.1 (0.55)", "LAK, whole hole": "537.0 (1.04), 543.1 (0.43)"}, "edge_eV": {"r²SCAN, whole hole": 531.94, "r²SCAN, half a hole": 531.82, "LAK, whole hole": 531.91}, "mean_energy_eV": {"r²SCAN, whole hole": 538.64, "r²SCAN, half a hole": 538.99, "LAK, whole hole": 538.62}}, "absorption_with_the_defect": {"cross-section_in_Mb_at_every_0.5_eV_from_528_eV": {"r²SCAN, whole hole": "0.00 0.00 0.00 0.00 0.00 0.00 0.00 0.00 0.01 0.03 0.09 0.17 0.34 0.52 0.74 0.90 0.85 0.90 1.06 1.16 1.27 1.25 1.13 1.13 1.04 0.86 0.74 0.72 0.66 0.49 0.38 0.34 0.31 0.29 0.29 0.28 0.31 0.32 0.33 0.35 0.33", "r²SCAN, half a hole": "0.00 0.00 0.00 0.00 0.00 0.00 0.00 0.00 0.02 0.06 0.11 0.20 0.33 0.45 0.55 0.61 0.67 0.63 0.56 0.68 0.96 1.15 1.29 1.41 1.35 1.34 1.32 1.24 1.04 0.77 0.63 0.55 0.47 0.42 0.36 0.35 0.36 0.37 0.40 0.39 0.37", "LAK, whole hole": "0.00 0.00 0.00 0.00 0.00 0.00 0.00 0.00 0.01 0.03 0.07 0.15 0.30 0.48 0.71 0.91 0.89 0.95 1.08 1.13 1.23 1.23 1.09 1.08 1.04 0.85 0.70 0.68 0.68 0.53 0.39 0.35 0.32 0.28 0.28 0.28 0.30 0.32 0.33 0.34 0.33"}, "peaks_in_eV_(and_Mb)": {"r²SCAN, whole hole": "535.5 (0.90), 538.2 (1.29)", "r²SCAN, half a hole": "536.1 (0.68), 539.5 (1.41)", "LAK, whole hole": "538.2 (1.26)"}, "edge_eV": {"r²SCAN, whole hole": 533.77, "r²SCAN, half a hole": 533.7, "LAK, whole hole": 533.87}, "mean_energy_eV": {"r²SCAN, whole hole": 539.46, "r²SCAN, half a hole": 540.21, "LAK, whole hole": 539.49}}, "change_from_the_perfect_film_eV": {"edge": {"r²SCAN, whole hole": 1.83, "r²SCAN, half a hole": 1.88, "LAK, whole hole": 1.96}, "mean energy": {"r²SCAN, whole hole": 0.82, "r²SCAN, half a hole": 1.23, "LAK, whole hole": 0.87}}, "run_times": ["r²SCAN ground state, with core levels and field gradients, in VASP, 2 runs (174 to 175 atoms): 665 to 983 s each on 16 vCPUs (Intel Xeon).", "r²SCAN single point with a core hole, and its absorption at that density, in VASP, 2 runs (174 to 175 atoms): 2,528 to 2,780 s each on 16 vCPUs (AMD EPYC).", "r²SCAN single point with half a core hole, and its absorption at that density, in VASP, 2 runs (174 to 175 atoms): 2,615 to 2,695 s each on 16 vCPUs (AMD EPYC).", "LAK single point with a core hole, and its absorption at that density, in VASP, 2 runs (174 to 175 atoms): 2,057 to 3,067 s each on 16 vCPUs (AMD EPYC, Intel Xeon).", "LAK ground state, with core levels and field gradients, in VASP, 2 runs (174 to 175 atoms): 785 to 1,120 s each on 16 vCPUs (AMD EPYC)."]}